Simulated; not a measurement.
{"formula": "CrSeS", "space_group": "P2_1/m", "property": "relaxed structure and formation energy", "method": {"name": "r²SCAN+rVV10", "program": "dft", "known_error": "On layered crystals in our tests, it missed measured formation enthalpies by 0.08 eV per atom and volumes by 1.9% on average. Its competing phases and elements may have used any of our builds. Put on one zero, their energies agreed within 0.13 meV per atom in nine of ten, but about one magnetic run in fifty ended in another state."}, "notes": ["A learned potential took the relaxation's first steps, and DFT finished it. No distortion of lower symmetry was looked for, except any that an order of spins or orbitals brings, so the crystal may be unstable against one.", "The hull is built from a list of measured and predicted phases of these elements, in the same method. Most of those were relaxed by a learned potential and then loosely by DFT, which in a few left the potential's cell as it was.", "In our tests the cohesive energies of 22 transition metals missed by 0.4 eV per atom on average, and a compound carries its elements' errors in proportion.", "The states at the Fermi level are averaged over about 0.1 eV.", "Without a U, r²SCAN+rVV10 can turn an insulating sulfide or selenide with moments into a metal, as r²SCAN did GaV₄S₈ in our tests, though most such metals had no gap in HSE06 either.", "r²SCAN+rVV10 can give a metal moments that are too large, or that the real one lacks, and can choose the wrong order."], "caution": "Some of these results are doubtful; see the notes after them.", "values": {"formation_energy_eV_per_atom": -0.717, "energy_above_hull_meV_per_atom": 103, "cohesive_energy_eV_per_atom": 3.89, "band_gap_eV": 0.0, "states_at_fermi_level_per_eV_per_atom": 0.5, "unenhanced_sommerfeld_coefficient_mJ_per_K2_per_mol_of_atoms": 1.19, "density_g_per_cm3": 4.8, "volume_Å3_per_atom": 18.8, "magnetic_order": "ferromagnetic", "kind_of_order_is_decided_in_this_method": true, "net_moment_μB_per_formula_unit": 2.26, "dimensions_of_bonding": 2, "is_polar": false, "nearest_neighbours_Å": {"Cr–S": 2.32, "Cr–Se": 2.51}, "neighbours": {"Cr": "3 S (1 at 2.32 and 2 at 2.34 Å) and 3 Se at 2.51 Å [CrS₃Se₃ octahedron, angles 84 to 94°]", "Se": "3 Cr at 2.51 Å", "S": "3 Cr (1 at 2.32 and 2 at 2.34 Å)"}, "shortest_distances_of_other_pairs_Å": {"Cr–Cr": 3.19}, "lowest_mixture_of_other_formulas": [{"formula": "Cr2S3", "space_group": "R-3", "share_of_atoms": 0.556, "formation_energy_eV_per_atom": -1.059, "structure_is_from": "the Materials Project"}, {"formula": "Cr2Se3", "space_group": "R-3", "share_of_atoms": 0.278, "formation_energy_eV_per_atom": -0.834, "structure_is_from": "the Materials Project"}, {"formula": "Se", "share_of_atoms": 0.167}], "energy_above_that_mixture_meV_per_atom": 103}, "structure": {"cell": {"a": 5.99, "b": 3.424, "c": 5.499, "beta": 89.48}, "sites": [["Cr", "2e", 0.2242, 0.25, 0.0042], ["Se", "2e", 0.5751, 0.25, 0.2488], ["S", "2e", 0.9173, 0.25, 0.7495]], "relaxed_in": "r²SCAN+rVV10", "before_relaxation": {"source": "a calculated one from the Alexandria database", "space_group": "P2_1/m", "cell": {"a": 5.726, "b": 3.009, "c": 7.52, "beta": 104.63}, "sites": [["Cr", "2e", 0.1908, 0.25, 0.0101], ["Se", "2e", 0.6297, 0.25, 0.1891], ["S", "2e", 0.8498, 0.25, 0.7782]]}}, "notes_on_the_results": {"notes": ["The crystal's relaxation moved far from the starting structure.", "Through its 3 Se and 3 S, Cr shares edges with 6 Cr.", "The strongest bonds, judged by their lengths, form layers, and the shortest contact between those is Se–Se at 3.37 Å.", "The formation energy is relative to antiferromagnetic bcc Cr, trigonal Se and orthorhombic S₈.", "Another structure of this formula, one built by analogy in space group P-6m2, lies 121 meV per atom above the crystal."]}, "run_times": {"relaxation_and_ground_state": ["The learned potential PET-OMat, first guess at the structure, which DFT may not use (6 atoms): 9 s on 4 vCPUs (Intel Xeon).", "r²SCAN+rVV10 single point, 9 runs (6 atoms): from 6 s (72 k-points, spin-polarised) to 9 s (490 k-points, light settings) on 4 vCPUs (AMD EPYC), summing to 71 s.", "r²SCAN+rVV10 single point, 38 runs (spin-polarised, light settings): from 7 s (6 atoms, 360 k-points) to 29 s (24 atoms, 120 k-points) on 16 vCPUs, summing to 7.4 min.", "r²SCAN+rVV10 relaxation, 28 runs: from 12 s (6 atoms, 336 k-points, spin-polarised, 2 steps) to 2.6 min (24 atoms, 90 k-points, spin-polarised, 11 steps) on 16 vCPUs, summing to 23 min.", "r²SCAN+rVV10 single point with band energies (6 atoms, 770 k-points, bands at 496 k-points, spin-polarised): 22 s on 16 vCPUs (AMD EPYC).", "Together these used 8.2 vCPU-hours."]}}